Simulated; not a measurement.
{"formula": "CrRu", "space_group": "P6_3/mmc", "property": "magnetic ground state among collinear orders", "method": {"name": "r²SCAN", "program": "dft", "known_error": "On metals of V to Ni other than oxides and halides in our tests, it told rightly whether a magnet has a net moment or is an antiferromagnet in 82 of 96, made strong magnets' net moments 14% too large on average, and gave moments to 13 of 22 that have no magnetic order. Its competing phases and elements may have used any of our builds. Put on one zero, their energies agreed within 0.13 meV per atom in nine of ten, but about one magnetic run in fifty ended in another state."}, "notes": ["r²SCAN puts the magnetic metals Cr, Fe and Co too low in energy beside many of their compounds, so one that has been made can seem unstable, most of all where that element is among its competing phases."], "caution": "Some of these results are doubtful; see the notes after them.", "structure": {"cell": {"a": 4.699, "c": 7.883}, "sites": [["Cr", "6h", 0.1777, 0.3554, 0.25], ["Ru", "2a", 0, 0, 0], ["Ru", "4f", "1/3", "2/3", 0.5658]], "relaxed_in": "r²SCAN", "starting_structure": "a calculated one from the Open Quantum Materials Database"}, "values": {"magnetic_order": "none", "kind_of_order_is_decided_in_this_method": true, "net_moment_μB_per_formula_unit": 0.0}, "ground_state": {"method": "r²SCAN", "program": "dft", "energy_above_hull_meV_per_atom": 205}, "notes_on_the_results": {"notes": ["Another structure of this formula, one built by analogy in space group Pm-3m, lies 38 meV per atom below the crystal.", "No lower state came from starting with parallel or opposed spins."]}}